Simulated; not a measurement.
{"formula": "La2MgZnTe5", "space_group": "Cmc2_1", "property": "electric field gradients and quadrupole couplings", "method": {"name": "r²SCAN+rVV10", "program": "dft", "known_error": "In our tests on 74 crystals, 83 quadrupole couplings of various elements lay typically 10% from the measured ones, and within 25% four times in five, though small ones can be far off."}, "notes": ["The gradients are for atoms at rest. Vzz is the tensor's principal value of largest size. A coupling is the size of eQVzz/h, for the isotope's tabulated quadrupole moment Q (Stone, IAEA, INDC(NDS)-0833, 2021). A site's number counts its element's sites in the structure's order.", "Spin–orbit coupling is left out, which can move the gradients at and beside Te. In our tests it moved some heavy elements' by next to nothing, and Bi's in Bi₂Se₃ by over half.", "The remaining notes are on the crystal's structure and ground state.", "Without spin–orbit coupling, a narrow gap in r²SCAN+rVV10 of a compound of Sb, Te, Hg or Tl can be too wide as well as too narrow.", "With spin–orbit coupling a gap in r²SCAN+rVV10 is usually too narrow, so it needn't be nearer the real one than the gap without."], "caution": "Some of these results are doubtful; see the notes after them.", "values": {"sites": {"La1": {"Vzz_1e21_V_per_m2": 4.81, "asymmetry": 0.75, "Vzz_axis": "along c", "isotope": "139La", "quadrupole_coupling_size_MHz": 24.0, "highest_NQR_line_MHz": 4.83}, "La2": {"Vzz_1e21_V_per_m2": -4.54, "asymmetry": 0.28, "Vzz_axis": "along a", "isotope": "139La", "quadrupole_coupling_size_MHz": 22.6, "highest_NQR_line_MHz": 4.81}, "Mg": {"Vzz_1e21_V_per_m2": 0.24, "asymmetry": 0.86, "isotope": "25Mg", "quadrupole_coupling_size_MHz": 1.15, "highest_NQR_line_MHz": 0.312}, "Zn": {"Vzz_1e21_V_per_m2": 3.72, "asymmetry": 0.08, "isotope": "67Zn", "quadrupole_coupling_size_MHz": 11.0, "highest_NQR_line_MHz": 3.28}, "Te1": {"Vzz_1e21_V_per_m2": -13.3, "asymmetry": 0.94}, "Te2": {"Vzz_1e21_V_per_m2": -7.38, "asymmetry": 0.73}, "Te3": {"Vzz_1e21_V_per_m2": 7.89, "asymmetry": 0.49}, "Te4": {"Vzz_1e21_V_per_m2": 5.86, "asymmetry": 0.9}, "Te5": {"Vzz_1e21_V_per_m2": 7.32, "asymmetry": 0.41}}}, "structure": {"cell": {"a": 4.366, "b": 19.011, "c": 12.95}, "sites": [["La", "4a", 0, 0.1132, 0], ["La", "4a", 0, 0.1307, 0.3839], ["Mg", "4a", 0, 0.2025, 0.6738], ["Zn", "4a", 0, 0.4367, 0.2318], ["Te", "4a", 0, 0.0468, 0.6246], ["Te", "4a", 0, 0.2861, 0.0231], ["Te", "4a", 0, 0.3103, 0.3335], ["Te", "4a", 0, 0.3544, 0.688], ["Te", "4a", 0, 0.4977, 0.9078]], "relaxed_in": "r²SCAN+rVV10", "starting_structure": "a calculated one from the Alexandria database"}, "ground_state": {"method": "r²SCAN+rVV10", "program": "dft", "energy_above_hull_meV_per_atom": 21, "magnetic_order": "none"}, "notes_on_the_results": {"notes": ["Where the asymmetry is near 1, Vzz's sign and axis say little."]}, "run_times": {"this_property": ["r²SCAN+rVV10 single point with electric field gradients (18 atoms, 80 k-points): 28 s on 16 vCPUs (AMD EPYC)."]}}